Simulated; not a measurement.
{"formula": "Na2HgZrSe4", "space_group": "P2/m", "property": "refractive index and optical absorption", "method": {"name": "r²SCAN+rVV10 by independent particles, moved to HSE06's gap, without excitons, local fields, phonons or spin–orbit coupling", "program": "dft", "known_error": "In our tests on 54 crystals with direct gaps over 1.2 eV, it missed the refractive index measured below the gap by 3% on average, while Abbe numbers were about a quarter too high, and absorption near the edge was often only half the measured."}, "notes": ["If p, d or f levels of Hg form a band edge, spin–orbit coupling mixes them, which can brighten a weak or forbidden transition, though not one that parity forbids, and can shrink the spread between polarisations.", "Coordinates of k are in the reciprocal axes of the conventional cell.", "The remaining notes are on the crystal's structure and ground state.", "Without spin–orbit coupling, a narrow gap in r²SCAN+rVV10 of a compound of Sb, Te, Hg or Tl can be too wide as well as too narrow."], "caution": "Some of these results are doubtful; see the notes after them.", "structure": {"cell": {"a": 7.212, "b": 3.944, "c": 7.238, "beta": 111.14}, "sites": [["Na", "1a", 0, 0, 0], ["Na", "1e", 0.5, 0.5, 0], ["Hg", "1f", 0, 0.5, 0.5], ["Zr", "1g", 0.5, 0, 0.5], ["Se", "2m", 0.2526, 0, 0.7117], ["Se", "2n", 0.2829, 0.5, 0.2626]], "relaxed_in": "r²SCAN+rVV10", "starting_structure": "a calculated one from the Alexandria database"}, "values": {"refractive_index_at_long_wavelengths": 2.94, "electronic_permittivity": 8.63, "refractive_index_at_589_nm": 3.81, "refractive_index_at_589_nm_by_polarisation": {"nearly perpendicular to the ab plane": 2.93, "along b": 4.01, "at 7° from a": 4.44}, "birefringence_at_long_wavelengths": 0.521, "birefringence_at_589_nm": 1.509, "abbe_number": null, "onset_of_direct_absorption_at_1_per_μm_eV": 1.12, "onset_above_band_gap_eV": 0.23, "onset_of_direct_absorption_at_10_per_μm_eV": 1.93, "direct_absorption_at_589_nm_per_μm": 22, "efficiency_of_an_ideal_solar_cell_0.5_μm_thick_by_direct_absorption_percent": 17.5}, "ground_state": {"method": "r²SCAN+rVV10", "program": "dft", "energy_above_hull_meV_per_atom": 72, "magnetic_order": "none"}, "notes_on_the_results": {"notes": ["Every transition is moved up by 0.38 eV, which makes the least direct gap 0.97 eV, as in HSE06. The band gap in HSE06 is 0.89 eV, and without phonons nothing is absorbed between the two.", "The transition across r²SCAN+rVV10's least direct gap, at the zone-boundary point k = (0.5, 0, −0.5), is weak: its Kane energy 2|p|²/m is 0.10 eV, as a mean over polarisations. The first transition at that point whose mean Kane energy is 1 eV or more lies 1.49 eV higher.", "Some polarisation reaches 1 per μm at 1.01 eV, but from 1.54 to 1.80 eV none does, and only at 1.85 eV do they all. The first polarisation lies along b and the last at 34° from c, 90° apart. In between, the strongest absorption falls back to 0.21 per μm, at 1.74 eV.", "Up to 8 eV, the mean ε₂, smoothed by 0.1 eV, has peaks of 0.47 at 1.2 eV, 7.7 at 2.2 eV, 12 at 2.8 eV and 9.0 at 5.7 eV.", "Light of 589 nm lies above the direct gap, so the index there is the real part of a complex one, which we haven't tested and which can change fast with the wavelength. The mean index doesn't rise from 656 nm to 486, where it is 3.97 and 3.63, so it has no Abbe number.", "Sunlight (AM1.5G) offers 52.1 mA/cm² above the band gap of 0.89 eV, of which a film 500 nm thick on a mirror, with no reflection at its front, absorbs 32.1 by direct transitions. With only the radiative loss of a perfect absorber with that gap, a film's efficiency would be 17.5%.", "A weaker band lies below the main absorption, and the onset at 1 per μm may be either's.", "The onsets share the error of HSE06's gap. In our tests on 27 semiconductors to which it gave under 1 eV, HSE06 missed the measured gap by 0.2 eV on average."]}, "run_times": {"this_property": ["HSE06 single point with band energies (8 atoms, 80 k-points, bands at 6 k-points): 11 s on 16 vCPUs (AMD EPYC).", "r²SCAN+rVV10 single point with independent-particle optics (8 atoms, 168 k-points, 84-point k-mesh for the optics, 98 bands, k·p interpolation between the k-points): 38 s on 4 vCPUs (AMD EPYC).", "r²SCAN+rVV10 single point with independent-particle optics (8 atoms, 168 k-points, 1 k-point for the optics, 18 empty bands): 21 s on 4 vCPUs (AMD EPYC).", "Together these used 6.9 vCPU-minutes."]}}